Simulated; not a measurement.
{"formula": "Ba2In2Al", "space_group": "C2/m", "property": "orbital make-up of the electronic states", "method": {"name": "r²SCAN, with Löwdin's projections of the states", "program": "our DFT code", "known_error": "In our tests on 61 crystals, our DFT code and VASP agreed within 0.05 eV on a centre and 1 point on a share nine times in ten, but another choice of orbitals often changes a share by 10 to 60% of itself, and typically moves a centre by 0.1 eV, or by 0.3 for an early metal's d and 0.7 for a metal's p."}, "notes": ["Our DFT code projects the states on free atoms' orbitals, made orthogonal by Löwdin's method, and our own script averages over energy, so counts and shares are approximate.", "A shell's centre is the mean energy of the middle 80% of its filled states, over all its element's atoms, and its marks are the means around their 10% and 90% points. Its count includes its share of the bonds, so a formally empty shell has one too.", "Energies are from the Fermi level, and states are counted down to −17 eV. A shell may have gaps between its marks, so its centre is a mean and needn't be a level. Weight in a distant band can pull a mark far out, and the centre too.", "Densities of states are of both spins, and are converged to about 5%, except beside narrow peaks and in dips. Those at the Fermi level are averaged over about 0.1 eV, so beside a steep edge they take in its tail.", "The rest of the states lies in shells that aren't named, such as most elements' outer s, or in no orbital, as between the atoms. Most metals' empty p shells aren't projected on, so their neighbours' counts and shares take in part of that weight.", "The empty d shell of Ba is projected on for the shares, and not for the counts.", "The d shell of Ba is wide enough to take in part of the neighbours' states, so its weight at the Fermi level can be too high.", "These states are calculated without spin–orbit coupling, which would split Ba 5p and In 5p."], "structure": {"cell": {"a": 13.159, "b": 4.784, "c": 12.54, "beta": 117.2}, "sites": [["Ba", "4i", 0.0033, 0, 0.1563], ["Ba", "4i", 0.1907, 0, 0.6136], ["In", "4i", 0.3172, 0, 0.9418], ["In", "4i", 0.4848, 0, 0.6176], ["Al", "4i", 0.3034, 0, 0.1654]], "relaxed_in": "r²SCAN", "starting_structure": "a calculated one from the Alexandria database"}, "values": {"filled_shells": {"Ba 5p": {"electrons_per_atom": 6.0, "centre_eV": -14.05, "lower_mark_eV": -14.4, "upper_mark_eV": -13.9}, "In 5s": {"electrons_per_atom": 1.4, "centre_eV": -5.14, "lower_mark_eV": -7.1, "upper_mark_eV": -2.3}, "In 5p": {"electrons_per_atom": 2.6, "centre_eV": -1.55, "lower_mark_eV": -6.1, "upper_mark_eV": -0.3}, "Al 3p": {"electrons_per_atom": 2.5, "centre_eV": -2.21, "lower_mark_eV": -6.7, "upper_mark_eV": -0.4}}, "states_at_the_fermi_level_per_eV_per_atom": 0.44, "mean_states_per_eV_per_atom_in_ranges_from_the_fermi_level": {"−1.5 to 0 eV": 0.72, "−0.3 to 0 eV": 0.61, "0 to 0.3 eV": 0.46, "0 to 1.5 eV": 0.63}, "shares_at_the_fermi_level_percent": {"In 5p": 42, "Ba 5d": 40, "Al 3p": 11, "In 5s": 2, "the rest": 5}, "states_at_the_fermi_level_per_eV_per_atom_of_its_element": {"Ba 5d": 0.44, "In 5s": 0.023, "In 5p": 0.46, "Al 3p": 0.24}}, "ground_state": {"method": "r²SCAN", "program": "our DFT code", "energy_above_hull_meV_per_atom": 24, "magnetic_order": "none"}, "notes_on_the_results": {"notes": ["Within 1.5 eV of the Fermi level the density of states, per eV and atom and averaged over about 0.1 eV, is highest (0.92) at −0.85 eV. It stays above half of that from −1.83 to −0.03 eV, which reaches beyond those 1.5 eV. Within 1.5 eV of the Fermi level it is lowest (0.43) at +0.05 eV."]}, "run_times": {"this_property": ["Our DFT code, r²SCAN single point with density of states, 2 runs (10 atoms, 8×8×8 k-mesh, 15×15×15 k-mesh for the density of states): 3.0 to 3.4 min each on 16 vCPUs (AMD EPYC).", "Of these, the runs added for the analysis of the shells (methods run: r²SCAN) used 49 vCPU-minutes.", "Of these, the runs added for the analysis of the Fermi level (methods run: r²SCAN) used 54 vCPU-minutes.", "A calculation may also rest on runs that weren't added for it."]}}